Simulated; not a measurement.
{"formula": "Ho3PON4", "space_group": "I4/mcm", "property": "infrared spectrum", "method": {"name": "r²SCAN, from the harmonic vibrations at Γ and the Born charges", "program": "our DFT code", "known_error": "In our tests of r²SCAN on 200 measured infrared and Raman lines of 41 crystals, half of the frequencies were within 1.6% and nine in ten within 7%, soft ones worst, but no intensity was compared with a measurement; none of those tests used our PAW files with 4f in the core."}, "notes": ["By symmetry, the optical modes are 3A1g + 2B1g + 4B2g + 6Eg, seen in Raman spectra alone; 5A2u + 8Eu, seen in infrared spectra alone; and 2A1u + 3A2g + 3B1u + B2u, seen in neither.", "Only a few kinds of bond are examined in naming a mode's motion, so it may also stretch others.", "The lines are at their harmonic, transverse frequencies, and a negative one is imaginary. Stability away from Γ wasn't calculated. Intensities are areas, averaged over directions and for a mole of the formula as it's written. A relative one has the largest as 100, and is null where symmetry forbids the line. Brackets give the direction of the field that is absorbed. Only the main shares of the kinetic energy are given.", "The remaining notes are on the crystal's structure and ground state.", "Ho is calculated as trivalent, with its 4f electrons held in the core, so their moment and levels are left out. Its PAW file is pslibrary's, regenerated with an added f projector that was set by agreement with VASP.", "The gap in r²SCAN is usually too narrow, but the 4f levels that are left out, above all Pr's and Tb's, can really lie inside a wide gap, and make the real one narrower still."], "caution": "Some of these results are doubtful; see the notes after them.", "structure": {"cell": {"a": 6.302, "c": 10.531}, "sites": [["Ho", "4a", 0, 0, 0.25], ["Ho", "8h", 0.1747, 0.6747, 0], ["P", "4b", 0, 0.5, 0.25], ["O", "4c", 0, 0, 0], ["N", "16l", 0.142, 0.642, 0.3495]], "relaxed_in": "r²SCAN", "starting_structure": "a calculated one from the Open Quantum Materials Database"}, "values": {"infrared_active_lines": 13, "strongest_line_cm-1": null, "as_calculated_for_the_unstable_structure": {"strongest_line_cm-1": 220, "its_intensity_km_per_mol": 3033, "total_intensity_km_per_mol": 12425, "highest_polar_longitudinal_frequency_cm-1": 1057, "lines": [{"frequency_cm-1": -37, "symmetry": "A2u (∥ c)", "relative_intensity": 14, "raman_active": false, "kinetic_energy": "Ho 68%, O 26%", "motion": "stretches Ho–O"}, {"frequency_cm-1": 59, "symmetry": "A2g", "relative_intensity": null, "raman_active": false, "kinetic_energy": "Ho 95%"}, {"frequency_cm-1": 80, "symmetry": "Eg", "relative_intensity": null, "raman_active": true, "kinetic_energy": "Ho 100%"}, {"frequency_cm-1": 99, "symmetry": "Eu (⊥ c)", "relative_intensity": 5, "raman_active": false, "kinetic_energy": "Ho 96%"}, {"frequency_cm-1": 115, "symmetry": "B1g", "relative_intensity": null, "raman_active": true, "kinetic_energy": "Ho 100%"}, {"frequency_cm-1": 131, "symmetry": "B1u", "relative_intensity": null, "raman_active": false, "kinetic_energy": "Ho 100%"}, {"frequency_cm-1": 136, "symmetry": "Eg", "relative_intensity": null, "raman_active": true, "kinetic_energy": "Ho 96%"}, {"frequency_cm-1": 158, "symmetry": "A1g", "relative_intensity": null, "raman_active": true, "kinetic_energy": "Ho 100%"}, {"frequency_cm-1": 175, "symmetry": "Eu (⊥ c)", "relative_intensity": 1, "raman_active": false, "kinetic_energy": "Ho 99%"}, {"frequency_cm-1": 179, "symmetry": "A2g", "relative_intensity": null, "raman_active": false, "kinetic_energy": "Ho 73%, N 27%"}, {"frequency_cm-1": 194, "symmetry": "B2u", "relative_intensity": null, "raman_active": false, "kinetic_energy": "N 100%", "motion": "turns PN₄ groups"}, {"frequency_cm-1": 205, "symmetry": "B2g", "relative_intensity": null, "raman_active": true, "kinetic_energy": "Ho 94%"}, {"frequency_cm-1": 211, "symmetry": "A1u", "relative_intensity": null, "raman_active": false, "kinetic_energy": "O 80%, N 20%", "motion": "stretches Ho–O"}, {"frequency_cm-1": 220, "symmetry": "Eu (⊥ c)", "relative_intensity": 100, "raman_active": false, "kinetic_energy": "N 57%, Ho 19%, P 19%", "motion": "shifts PN₄ groups"}, {"frequency_cm-1": 259, "symmetry": "A2u (∥ c)", "relative_intensity": 45, "raman_active": false, "kinetic_energy": "Ho 42%, O 41%, N 17%", "motion": "stretches Ho–O and Ho–N"}, {"frequency_cm-1": 266, "symmetry": "Eg", "relative_intensity": null, "raman_active": true, "kinetic_energy": "N 73%, P 25%", "motion": "shifts PN₄ groups"}, {"frequency_cm-1": 284, "symmetry": "Eu (⊥ c)", "relative_intensity": 0, "raman_active": false, "kinetic_energy": "N 93%", "motion": "turns PN₄ groups"}, {"frequency_cm-1": 296, "symmetry": "A2g", "relative_intensity": null, "raman_active": false, "kinetic_energy": "N 69%, Ho 31%", "motion": "turns PN₄ groups"}, {"frequency_cm-1": 303, "symmetry": "A2u (∥ c)", "relative_intensity": 9, "raman_active": false, "kinetic_energy": "N 44%, O 30%, P 20%", "motion": "shifts PN₄ groups"}, {"frequency_cm-1": 346, "symmetry": "B1g", "relative_intensity": null, "raman_active": true, "kinetic_energy": "N 100%", "motion": "bends PN₄ groups"}, {"frequency_cm-1": 356, "symmetry": "Eg", "relative_intensity": null, "raman_active": true, "kinetic_energy": "N 87%", "motion": "turns PN₄ groups"}, {"frequency_cm-1": 397, "symmetry": "B2g", "relative_intensity": null, "raman_active": true, "kinetic_energy": "N 55%, P 40%", "motion": "shifts PN₄ groups"}, {"frequency_cm-1": 433, "symmetry": "Eu (⊥ c)", "relative_intensity": 20, "raman_active": false, "kinetic_energy": "O 94%", "motion": "stretches Ho–O"}, {"frequency_cm-1": 467, "symmetry": "B1u", "relative_intensity": null, "raman_active": false, "kinetic_energy": "N 100%", "motion": "bends PN₄ groups"}, {"frequency_cm-1": 485, "symmetry": "Eu (⊥ c)", "relative_intensity": 11, "raman_active": false, "kinetic_energy": "O 79%", "motion": "stretches Ho–O"}, {"frequency_cm-1": 497, "symmetry": "A1u", "relative_intensity": null, "raman_active": false, "kinetic_energy": "N 80%, O 20%", "motion": "bends PN₄ groups"}, {"frequency_cm-1": 578, "symmetry": "Eu (⊥ c)", "relative_intensity": 28, "raman_active": false, "kinetic_energy": "N 48%, P 39%", "motion": "bends PN₄ groups"}, {"frequency_cm-1": 593, "symmetry": "Eg", "relative_intensity": null, "raman_active": true, "kinetic_energy": "N 71%, P 27%", "motion": "bends PN₄ groups"}, {"frequency_cm-1": 596, "symmetry": "A1g", "relative_intensity": null, "raman_active": true, "kinetic_energy": "N 100%", "motion": "bends PN₄ groups"}, {"frequency_cm-1": 615, "symmetry": "A2u (∥ c)", "relative_intensity": 19, "raman_active": false, "kinetic_energy": "N 54%, P 44%", "motion": "bends PN₄ groups"}, {"frequency_cm-1": 644, "symmetry": "B2g", "relative_intensity": null, "raman_active": true, "kinetic_energy": "N 67%, P 31%", "motion": "bends PN₄ groups"}, {"frequency_cm-1": 871, "symmetry": "Eg", "relative_intensity": null, "raman_active": true, "kinetic_energy": "N 68%, P 32%", "motion": "stretches P–N antisymmetrically"}, {"frequency_cm-1": 931, "symmetry": "Eu (⊥ c)", "relative_intensity": 85, "raman_active": false, "kinetic_energy": "N 75%, P 24%", "motion": "stretches P–N antisymmetrically"}, {"frequency_cm-1": 947, "symmetry": "B1u", "relative_intensity": null, "raman_active": false, "kinetic_energy": "N 100%", "motion": "stretches P–N symmetrically"}, {"frequency_cm-1": 950, "symmetry": "A1g", "relative_intensity": null, "raman_active": true, "kinetic_energy": "N 100%", "motion": "stretches P–N symmetrically"}, {"frequency_cm-1": 952, "symmetry": "A2u (∥ c)", "relative_intensity": 72, "raman_active": false, "kinetic_energy": "N 72%, P 28%", "motion": "stretches P–N antisymmetrically"}, {"frequency_cm-1": 964, "symmetry": "B2g", "relative_intensity": null, "raman_active": true, "kinetic_energy": "N 76%, P 24%", "motion": "stretches P–N antisymmetrically"}]}}, "ground_state": {"method": "r²SCAN", "program": "our DFT code", "energy_above_hull_meV_per_atom": 0, "magnetic_order_without_4f_moments": "none"}, "notes_on_the_results": {"notes": ["The second strongest line, at 931 cm⁻¹, is 85% as strong as the strongest, so a small error could make them change places. No line or strength counts as a value, since the structure is unstable.", "The Born charges, as means over directions and each element's atoms, are 3.91 for Ho, 3.79 for P, −2.80 for O and −3.18 for N. A line's dipole needn't follow from the mean Born charges, since their principal values run from −4.06 to −2.69 for N.", "An imaginary frequency means that in r²SCAN the crystal would distort along that vibration. Moving the atoms along the vibration at 37i cm⁻¹ would lower the space group to I4cm."]}, "run_times": {"this_property": ["Our DFT code, r²SCAN DFPT Γ-point phonons, permittivity and Born charges with their ground state (18 atoms, 75 k-points, 144-point k-mesh for the field's response in a reduced basis): 6.0 min on 16 vCPUs (AMD EPYC).", "Our DFT code, r²SCAN DFPT Γ-point phonons with their ground state (18 atoms, 288 k-points): 11 min on 16 vCPUs (AMD EPYC).", "Together these used 4.6 vCPU-hours."]}}